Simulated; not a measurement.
{"formula": "CaPd8Zn4", "space_group": "I4/mmm", "property": "optical response and colour of a metal", "method": {"name": "r²SCAN", "program": "dft", "known_error": "In our tests on 21 metals, its reflectance near 633 nm missed the measured one by 4 percentage points in the median, but by 19 to 28 in copper, TiN and AuAl₂, and in an earlier test by 38 in VN."}, "notes": ["The spectrum is that of independent particles, without local fields or spin–orbit coupling. The free electrons' damping isn't calculated, but taken as 0.1 eV. The transitions between bands are smeared by 0.1 eV, and their lifetimes, which would smooth peaks and dips, are left out.", "A reflectance is a flat surface's at normal incidence, and the colour is that of its mirror reflection in daylight. They and ε are means over polarisations. The film is free-standing and has that mean ε, and the sunlight is AM1.5G. The sphere is far smaller than the wavelength, and a value for a range is a mean over photon energy.", "The lowest plasmon is taken as the first energy at which ε₁ rises through zero with an ε₂ under 2, or under 5 if that zero is sharp."], "structure": {"cell": {"a": 8.762, "c": 5.25}, "sites": [["Ca", "2a", 0, 0, 0], ["Pd", "8i", 0.343, 0, 0], ["Pd", "8j", 0.2771, 0.5, 0], ["Zn", "8f", 0.25, 0.25, 0.25]], "relaxed_in": "r²SCAN", "starting_structure": "a calculated one from the Alexandria database"}, "values": {"unscreened_plasma_energy_of_free_electrons_eV": 4.68, "least_unscreened_plasma_energy_over_polarisations_eV": 4.61, "polarisation_of_plasmon_and_onset": "none, as they are those of the mean ε", "lowest_plasmon_eV": null, "interband_onset_eV": null, "reflectance_percent": {"450 nm": 52, "550 nm": 55, "633 nm": 59, "650 nm": 59}, "permittivity_at_633_nm": {"ε1": -5.4, "ε2": 18}, "interband_ε2": {"0.5 eV": 60, "0.75 eV": 40, "1 eV": 32, "1.25 eV": 24, "1.5 eV": 22, "2 eV": 17, "3 eV": 12, "5 eV": 4.6}, "plasmonic_quality_−ε1/ε2_at_633_nm": 0.3, "colour_CIELAB": {"L*": 79, "a*": 2, "b*": 3, "C*": 4}, "sunlight_absorbed_by_an_opaque_piece_percent": 38, "daylight_through_a_10_nm_film_percent": 28, "width_of_hyperbolic_range_eV": 0.0, "absorption_of_a_small_sphere_in_water_um2_per_um3": {"400 to 700 nm": 18, "700 to 1350 nm": 5.9}, "mean_interband_ε2_from_800_to_2500_nm": 33}, "ground_state": {"method": "r²SCAN", "program": "dft", "energy_above_hull_meV_per_atom": 42, "magnetic_order": "none"}, "notes_on_the_results": {"notes": ["The free electrons' plasma energy is 4.68 eV (4.6 across c and 4.8 along c). The mean ε₁ first rises through zero at 7.03 eV, but with an ε₂ of 2.1 that is too damped to count as a plasmon. With such a loss a zero counts only if its width is under a fifth of its energy, and this one's width is 7.02 eV. The mean ε has no plasmon up to 24 eV. By axis, the lowest plasmons are: 6.83 eV across c and none under 8 eV (a zero at 1.31 eV is too damped) along c.", "The mean ε₂ of the transitions between bands is already over 1 at 0.3 eV, the lowest energy that is looked at, so no onset is given.", "At 633 nm, depending on the polarisation, it reflects 61% across c and 53% along c, a contrast of 8 points.", "The absorption of a small sphere of it in water has no strong, clear peak between 0.5 and 5 eV, but rises to 110 μm² per μm³ by 5 eV. The sphere's plasmon needs ε₁ near −3.5 and a small ε₂.", "From 1.32 eV to 1.88 eV, ε₁ is negative for one polarisation and positive for another, and that is the widest of several such stretches. But to count as hyperbolic it has to be larger in size than ε₂ in both, and no such range is 0.05 eV wide. Within that stretch it comes nearest at 1.64 eV, where ε is −10 + 23i across c and 3.1 + 18i along c."]}, "run_times": {"this_property": ["r²SCAN single point with independent-particle optics (13 atoms, 320 k-points, 80-point k-mesh for the optics, 208 bands, k·p interpolation between the k-points): 88 s on 4 vCPUs (AMD EPYC)."]}}